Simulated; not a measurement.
{"step": "CHC* → CH* + C*", "face": "Al₃Ta(110)", "about": "Part of a network of reactions for the thermal atomic layer deposition of Al3Ta on itself. The slab was cut from the crystal at rev-vdW-DF2's lattice (a = 3.846, c = 8.550 Å), and is 8.1 Å thick, with its lowest 57% of atoms held and Al outermost. In rev-vdW-DF2 it had the lowest surface energy of 23 endings of 9 low-index faces that aren't polar, each in its smallest cell, at chemical potentials midway between those of the film's equilibria with its two neighbouring solids. In rev-vdW-DF2's tests of this slab with Cl, CO and an adatom, a finer k-mesh than the energies' moved an energy of adsorption by up to 0.01 eV (0.7%), a wider cell (where the site was the same) by 0.01 eV (0.6%), and more held layers by 0.04 eV (2.3%), where the percentages are of those energies' mean size.", "method": "Plane-wave PAW DFT in our DFT code. rev-vdW-DF2 made the structures and vibrations, from starts that learned potentials proposed, and r²SCAN+rVV10, optB88-vdW and RPBE are single points on those structures. optB88-vdW is close kin to rev-vdW-DF2, so their agreement shows little, and RPBE has no dispersion, so it binds large fragments too weakly. A star marks what is adsorbed. Each fragment is alone in its cell on a clean face, where a film that grows is crowded and rough. Energies are electronic, with no zero-point energy unless they say so. The slab is Al66Ta18, with its lowest 48 atoms held, in a cell of 1.40 nm² by 25 Å, with a dipole correction. Its k-mesh is 2×2 shifted for structures and 3×3 for energies, which are extrapolated from a Gaussian smearing of 0.2 eV. Each energy had a search for lower electronic states. rev-vdW-DF2's also tested for a magnet, and the other methods have spin only where it found one. Wavenumbers are with the slab held still, so by the reduced mass the stretch of a bond to one of its atoms is too low, by up to about half where that atom is much the lighter. Reactants and products are each at their lowest found, and apart, from runs that aren't among those timed here. Atoms count as bonded within 1.22 times the sum of their covalent radii plus 0.1 Å, and hollows of different stacking aren't told apart.", "search": "The learned potential PET-MAD began 18 scans and 40 guesses with the bonds half made, and refined the lowest, which it also tried at 24 other places. Another learned potential climbed from 32 copies of the lowest tops. DFT tried 1 of the lowest paths, and a lower one may exist. Moves between sites and conformers are taken to be faster than the step. One calculator jumped between all these structures, which is the likely cause of any warning on its trajectory's energy.", "known_errors": ["Against 15 barriers of small molecules on Ru, Rh, Ir and NiAl, derived from measurements (three are those of functionals that match molecular beams, one of them RPBE), the mean absolute error was 0.41 eV (46% of the mean size) in rev-vdW-DF2, 0.50 (55%) in r²SCAN+rVV10, 0.35 (39%) in optB88-vdW and 0.16 (18%) in RPBE. On average rev-vdW-DF2 put the 7 from the gas 0.56 eV (77%) too low, the 5 splittings on the surface 0.29 eV (31%) too low and the 3 recombinations 0.28 eV (22%) too high. In rev-vdW-DF2, 29 differences between them of over 0.2 eV (0.87 on average) were 58% off, and 86% had the right sign. So rev-vdW-DF2 missed our pass mark (0.2 eV and 25%, with differences under 50% off and 85% right in sign). RPBE met it. Trends between faces are barely tested. No measured case had a halogen, a precursor or a large ligand, or was on Mo or a silicide.", "A random 162 steps were searched again on PET-MAD alone, about three times as hard and from another seed. In rev-vdW-DF2 its top was over 0.1 eV lower (about 14% of a typical barrier) in 24, and that much higher in 11. Only 10 of the lower ones were converged saddles that lead to the products, and those were at most 0.5 eV lower.", "As a test of the program alone, VASP made r²SCAN+rVV10 single points on the same structures for 1099 steps of smaller fragments without spin. Its barriers differed from our DFT code's by a mean 0.004 eV (0.6% of their mean size), and by at most 0.03."], "outcome": "The top is a saddle that was converged on DFT's forces, with a negative curvature along its mode. DFT relaxations from its two sides gave the structures before and after it. Those could stop at 0.05 eV/Å, so either may be a shelf and no true minimum.", "top_above_the_reactants_eV": {"rev-vdW-DF2": 1.14, "r²SCAN+rVV10": 1.25, "optB88-vdW": 1.06, "RPBE": 1.28, "range": "0.22 eV, 19% of their mean size (0.19 eV without RPBE)"}, "reaction_energy_eV": {"rev-vdW-DF2": 0.74, "r²SCAN+rVV10": 0.86, "optB88-vdW": 0.65, "RPBE": 0.92, "range": "0.27 eV, 34% of their mean size (0.21 eV without RPBE)", "signs": "agree"}, "rates": {"about": "By transition-state theory, at kT/h over the highest in free energy of the top and the two sides, with no tunnelling, diffusion or count of equivalent paths. Where two fragments meet, a constant is per site, and is to be multiplied by both coverages. The adsorbate's atoms vibrate harmonically on a rigid slab, with imaginary modes and those under 50 cm⁻¹ raised to that, which understates the entropy of what is loosely bound.", "°C": [200, 300, 400], "forward": {"rev-vdW-DF2_zero_point_change_to_the_top_eV": -0.05, "rev-vdW-DF2_prefactor_over_the_top_at_300_°C_per_s": "5.8e+12", "log10_rate_constant_per_s": {"rev-vdW-DF2": [1.2, 3.2, 4.7], "r²SCAN+rVV10": [0.0, 2.3, 3.9], "optB88-vdW": [2.0, 3.9, 5.2], "RPBE": [-0.3, 2.0, 3.7], "range": [2.3, 1.9, 1.5], "range_without_RPBE": [2.0, 1.6, 1.3]}}, "backward": {"rev-vdW-DF2_zero_point_change_to_the_top_eV": -0.02, "rev-vdW-DF2_prefactor_over_the_top_at_300_°C_per_s": "6.8e+12", "log10_rate_constant_per_s": {"rev-vdW-DF2": [8.8, 9.5, 10.0], "r²SCAN+rVV10": [8.9, 9.6, 10.1], "optB88-vdW": [8.6, 9.4, 9.9], "RPBE": [9.2, 9.8, 10.3], "range": [0.6, 0.4, 0.4], "range_without_RPBE": [0.3, 0.2, 0.2]}}}, "in_rev-vdW-DF2": {"apart": {"CHC*": "C to 2 Al and 1 Ta; C to 2 Al", "CH*": "C to 2 Al and 1 Ta", "C*": "C to 3 Al and 1 Ta"}, "along_the_path": {"before": {"eV_against_the_top_on_the_structures_mesh": -0.98, "parting_C1–C2_Å": 1.44, "bonded": "C to 2 Al and 1 Ta (×2)"}, "top": {"eV_against_the_top_on_the_structures_mesh": 0.0, "parting_C1–C2_Å": 2.27, "bonded": "C to 2 Al and 1 Ta (×2)"}, "after": {"eV_against_the_top_on_the_structures_mesh": -0.05, "parting_C1–C2_Å": 2.7, "bonded": "C to 2 Al and 1 Ta (×2)"}}, "at_the_top": {"bonds_to_the_slab_Å": {"C1–Al(s)": [1.94, 1.94], "C1–Ta(s)": [2.04], "C2–Al(s)": [1.95, 1.96], "C2–Ta(s)": [2.42]}, "own_bonds_Å": {"C2–H3": 1.1}, "bader_charge_e": -3.46, "bader_charges_e": {"C1": -1.9, "C2": -1.63, "H3": 0.07}, "work_function_eV": {"clean": 4.01, "with_it": 4.13}, "d_band_centre_of_the_bonded_atoms_when_clean_eV": 0.47, "largest_move_of_a_slab_atom_Å": 0.24, "wavenumbers_cm-1": "153 370 509 530 539 577 630 782 3030", "structure_Å": "C1 0.00 0.00 0.62; C2 0.00 2.25 0.97; H3 0.00 1.87 2.00; Ta(s) 0.00 1.04 -1.13; Al(s) 1.51 -1.13 0.16; Al(s) -1.51 -1.13 0.16; Al(s) -1.47 3.23 0.13; Al(s) 1.47 3.23 0.13"}}, "doubts": ["Some of these results are doubtful; see the notes after them."], "notes_on_the_results": {"doubts": ["On a rigid slab the saddle has no imaginary mode, so its lowest one is left out of the rates."]}, "run_times": ["a search for a fragment's poses with the learned potential PET-MAD (87 atoms): 129 s on 16 vCPUs (AMD EPYC).", "a search for a step's saddles with the learned potential PET-MAD (87 atoms): 712 s on 16 vCPUs (AMD EPYC).", "rev-vdW-DF2 search for a saddle and its ends in our DFT code, with the learned potential PET-MAD choosing the steps (87 atoms): 693 s on 16 vCPUs (Intel Xeon).", "rev-vdW-DF2 relaxation of a slab in our DFT code (84 atoms): 35 s on 16 vCPUs (AMD EPYC).", "rev-vdW-DF2 single point on a slab in our DFT code, with a search for lower electronic states, 3 runs (84 to 87 atoms): 18 to 518 s each on 16 vCPUs (AMD EPYC, Intel Xeon).", "r²SCAN+rVV10 single point on a slab in our DFT code, with a search for lower electronic states, 2 runs (84 to 87 atoms): 126 to 206 s each on 16 vCPUs (AMD EPYC, Intel Xeon).", "optB88-vdW single point on a slab in our DFT code, with a search for lower electronic states, 2 runs (84 to 87 atoms): 29 to 62 s each on 16 vCPUs (AMD EPYC, Intel Xeon).", "RPBE single point on a slab in our DFT code, with a search for lower electronic states, 2 runs (84 to 87 atoms): 28 to 49 s each on 16 vCPUs (AMD EPYC).", "searches for saddles and their ends with a learned potential, and not DFT (87 atoms): 6 s on one shared H100.", "rev-vdW-DF2 force constants of an adsorbate by finite differences in our DFT code (87 atoms): 279 s on 16 vCPUs (AMD EPYC)."]}